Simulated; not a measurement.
{"property": "binding of a point defect to a dislocation", "host": "Si", "host_structure": "diamond-cubic", "dislocation": "Frank partial of vacancy type", "burgers_vector": "1/3⟨111⟩, 3.14 Å long", "line": "⟨110⟩", "fault_plane": "{111}", "form": "5/7 ring, with every atom fourfold (rings as seen along the line), which in r²SCAN lies 0.07 eV/Å above the lowest form found", "defect": "Al in place of Si", "series": ["Substitutes for Si, and its vacancy, at the Frank partial of vacancy type in Si, by defect", "Al in place of Si at the dislocations of Si, by dislocation", "Substitutional Al at the Frank partial of vacancy type in diamond-cubic elements, by host"], "definition": "The defect's energy in the perfect crystal less that at its best place found at the core, each over the same cell without it, so that a positive value means attraction. The defect is defined by the atoms added and removed, and may take any shape. The main value has the Fermi level at the middle of each method's own gap, and on each side the charge that HSE06 makes stable there, among those found. The cores' own bands keep their filling.", "cell": "A periodic cell of 616 atoms, 15.4 Å long along the line, has two straight dislocations of opposite sign, joined by a ribbon of intrinsic stacking fault. Each lies 16 Å from the nearest other, and the cell was strained to cancel its mean stress, except along the line. One dislocation takes the defect.", "method": "Plane-wave PAW DFT in our DFT code, at 0 K, with no vibrations or spin–orbit coupling. Every run has a cutoff of 330 eV (the middle of its fade, and below the program's default for many elements) and Gaussian smearing of 0.01 eV. r²SCAN relaxed the structures, at its own lattice. The values in HSE06 and a dielectric-dependent r²SCAN hybrid (8.5% exact exchange, which is 1/ε∞ in r²SCAN) are single points on those. Each supercell's energy follows our DFT code's search for lower electronic states, magnetic ones included. The reference is a perfect supercell of 576 atoms with the same length along the line. Forces are under 0.02 eV/Å, at the k-point (¼, ¼, ¼). Charged cells have Kumagai and Oba's correction, with r²SCAN's static permittivity (a mean of 11.7), and the two cells are aligned by the potential at the atoms farthest from the cores. A charge counts only where our own test finds its carriers bound to the defect, and not spread through the cell or along a core. A carrier that only a hybrid's own relaxation would trap is missed.", "search": "At the core the learned potential PET-MAD made 65 relaxations, from unlike sites and from random leaps. At each charge of the main search another learned potential relaxed 45 starts. DFT relaxed 15 structures: the lowest of those and some sites picked for their strain or bonding, and at other charges its own lowest and some with a bond opened. The perfect crystal was searched likewise, with 3 in DFT.", "known_errors": "This kind of calculation missed its small check against measurements. In Si, r²SCAN binds neutral O 44% and neutral B 90% more strongly than measured, and neutral Au 53% more weakly, though measurements average over sites. A weaker check of sites, mostly against images of nitride alloys, passed with 9 of 10: in eight cases in GaN, AlN and diamond (four from one experiment) r²SCAN puts the solute on the observed side of the core, as its size alone would, and in GaN it picks the dislocation that gathers more Al, but not the one that gathers more Mg. Binding energies in other hosts, and the charge levels, are unchecked. In 15 repeats, a cell with 1.8 times the atoms changed r²SCAN's binding by 0.025 eV (3%) on average, and by up to 0.08 eV (20%) for a charged dopant in GaAs. In 5, a longer line changed it by 0.016 eV (1%) on average. In 29 random cases, two searches from different seeds, one twice as wide and neither with exchanges of atoms, gave main values within 0.05 eV in 25. For a vacancy and an interstitial in SiC they differed by 0.6 and 0.7 eV (19 and 66%). In 6 cases the energy at some charge differed by over 0.1 eV, so the other charges and the levels are less sure. On 67 bindings in 14 semiconductors, r²SCAN in VASP differed by 0.024 eV (2%) on average, and at most by 0.18 eV (43%), for Cu in InP. That leaves out five in which VASP ended in another spin state, and those in which it gave no value. In 58 tests of r²SCAN, PBEsol and RPBE on small cells, these settings gave forces within 0.5% of those at 600 eV with the default cores.", "charge": {"at_the_core": -1, "in_the_perfect_crystal": -1}, "binding_energy_eV": {"r²SCAN": 0.67, "HSE06": 0.69, "dielectric-dependent r²SCAN hybrid": 0.68}, "agreement": "All find attraction. They span 0.02 eV, or 3% of their mean size.", "by_charge": {"+3": {"r²SCAN at the core": "leaves holes in a band", "r²SCAN in the perfect crystal": "not calculated"}, "+1": {"r²SCAN at the core": "4 Si at 2.46–2.63 Å, 0.0 μB", "r²SCAN in the perfect crystal": "leaves holes in a band"}, "0": {"r²SCAN at the core": "4 Si at 2.49–2.53 Å, 1.0 μB", "r²SCAN in the perfect crystal": "leaves holes in a band"}, "−1": {"r²SCAN at the core": "4 Si at 2.46–2.59 Å, 0.0 μB", "r²SCAN in the perfect crystal": "4 Si at 2.41–2.42 Å, 0.0 μB", "binding_eV": {"r²SCAN": 0.67, "HSE06": 0.69}}}, "charge_levels": {"about": "Transitions between the charges that count, in eV above the perfect crystal's valence edge, so with no shallow, hydrogen-like ones. HSE06 has only the charges that r²SCAN makes stable, or nearly so, in or near its gap, at the core or in the crystal. The core's are given only within the window in which the clean core stays neutral, as judged by the clean array's bands and by opening a bond to trap two carriers.", "r²SCAN": {"crystal's_gap": 0.77, "in_the_perfect_crystal": "none found", "window": [0.15, 0.54], "at_the_core": {"+1/0": 0.24, "0/−1": 0.37}, "binding_eV_with_the_Fermi_level_at_the_window's_ends": [0.98, 0.67]}, "HSE06": {"crystal's_gap": 1.15, "in_the_perfect_crystal": "none found", "window": [0.17, 0.92], "at_the_core": {"+1/0": 0.47, "0/−1": 0.56}, "binding_eV_with_the_Fermi_level_at_the_window's_ends": [1.38, 0.69]}}, "by_place": {"about": "r²SCAN's binding at each unlike place that it relaxed, with the charge −1 there and in the perfect crystal.", "columns": ["x from the core's middle (Å)", "y", "the clean site's volume (% over the crystal's)", "nearest atoms", "binding (eV)"], "rows": [[2.7, 0.1, 4.9, "4 Si at 2.46–2.59 Å", 0.67], [2.6, 2.6, 9.8, "4 Si at 2.45–2.60 Å", 0.65], [1.7, -0.9, 5.8, "4 Si at 2.44–2.53 Å", 0.58], [-0.2, -0.1, -3.4, "4 Si at 2.39–2.47 Å", 0.26], [-7.3, 10.8, 0.2, "4 Si at 2.40–2.44 Å", -0.01, "between the dislocations"], [-3.1, 0.9, -10.0, "4 Si at 2.34–2.38 Å", -0.62]]}, "structures_in_r²SCAN": {"about": "Of the main states. Atoms are given in Å from the guest, with z along the line, and at the core y normal to {111}. The crystal's nearest neighbours are 2.36 Å apart. A Löwdin charge depends on its basis, and suits only a comparison of the two places.", "clean_core": {"period_ang": 3.85, "in_7.70_ang_of_line": {"rings_of_3_4_5_or_7_atoms": {"5": 4, "7": 6}, "atoms_without_their_four_usual_neighbours": {}}, "shortest_and_longest_bonds_ang": {"Si–Si": [2.26, 2.56]}, "least_and_greatest_bond_angle_deg": [85, 134]}, "at_the_core": {"ang_from_the_core's_middle": 2.7, "side": "away from the extra half-plane (stretched)", "clean_site's_Voronoi_volume_percent_over_the_crystal's": 4.9, "clean_site's_neighbours": {"Si": 4}, "electron's_potential_energy_at_the_clean_site_over_the_far_atoms'_eV": -0.37, "nearest_atoms": "4 Si at 2.46–2.59 Å", "ang_off_its_site": 0.07, "host_atoms_that_moved_over_0.3_bonds": 0, "Lowdin_charge_e": 0.06, "moment_added_to_the_cell_muB": 0.0, "charge_correction_eV": 0.06, "atoms": ["Al 0.00 0.00 0.00", "Si 2.31 -0.84 0.13", "Si -0.95 -1.16 1.95", "Si -1.02 -1.10 -2.01", "Si -0.08 2.57 0.32", "Si -2.93 -0.29 0.94", "Si -3.53 0.97 -1.05", "Si 0.03 -0.06 -3.84", "Si 3.42 -0.01 -1.76", "Si 0.05 -0.06 3.87", "Si 2.20 3.27 0.30", "Si 2.24 -3.26 0.24", "Si 3.42 -0.01 2.06", "Si -1.05 3.61 -1.58", "Si -1.10 -3.55 -1.71", "Si -3.01 -0.28 -2.94"]}, "in_the_perfect_crystal": {"nearest_atoms": "4 Si at 2.41–2.42 Å", "ang_off_its_site": 0.0, "host_atoms_that_moved_over_0.3_bonds": 0, "Lowdin_charge_e": 0.04, "moment_added_to_the_cell_muB": 0.0, "charge_correction_eV": 0.06, "atoms": ["Al 0.00 0.00 0.00", "Si 1.14 -0.81 1.97", "Si 1.14 -0.81 -1.97", "Si -2.28 -0.81 0.00", "Si 0.00 2.42 0.00", "Si 0.01 -0.01 3.86", "Si 0.01 -0.01 -3.86", "Si -2.25 -3.15 0.00", "Si -3.36 -0.01 1.92", "Si 2.22 3.17 0.00", "Si -1.11 3.17 1.92", "Si 1.12 -3.15 1.94", "Si 3.34 -0.01 1.94", "Si 1.12 -3.15 -1.95", "Si -3.36 -0.01 -1.92", "Si 3.34 -0.01 -1.95", "Si -1.11 3.17 -1.92"]}}, "run_times": ["r²SCAN relaxation of the host alone in the dipole's cell, with a search for lower electronic states, in our DFT code (616 atoms): 462 s on 32 vCPUs (AMD EPYC).", "a search of a defect's sites and shapes, with the learned potential PET-MAD, 2 runs (576 to 616 atoms): 207 to 217 s each on 16 vCPUs (AMD EPYC, Intel Xeon).", "r²SCAN relaxation of the defect in the dipole's cell, with a search for lower electronic states, in our DFT code, 15 runs (616 atoms): 27 to 71 s each on one H100.", "relaxations with a learned potential, and not DFT, 7 runs (576 to 616 atoms): 3 to 9 s each on one shared H100.", "r²SCAN relaxation of the host after the guest has left, in the dipole's cell, with a search for lower electronic states, in our DFT code (616 atoms): 35 s on one H100.", "HSE06 single point of the defect in the dipole's cell, with a search for lower electronic states, in our DFT code, 4 runs (616 atoms): 54 to 57 s each on one H100.", "HSE06 single point of the host alone in the dipole's cell, with a search for lower electronic states, in our DFT code (616 atoms): 51 s on one H200.", "r²SCAN relaxation of carriers that the clean core traps, in the dipole's cell, with a search for lower electronic states, in our DFT code, 2 runs (616 atoms): 401 to 707 s each on 32 vCPUs (AMD EPYC).", "dielectric-dependent r²SCAN hybrid single point of the defect in the dipole's cell, with a search for lower electronic states, in our DFT code (616 atoms): 68 s on one H100.", "dielectric-dependent r²SCAN hybrid single point of the host alone in the dipole's cell, with a search for lower electronic states, in our DFT code (616 atoms): 67 s on one H200.", "r²SCAN relaxation of the host alone in the perfect supercell, with a search for lower electronic states, in our DFT code (576 atoms): 321 s on 32 vCPUs (AMD EPYC).", "r²SCAN relaxation of the defect in the perfect supercell, with a search for lower electronic states, in our DFT code, 3 runs (576 atoms): 478 to 1,594 s each on 32 vCPUs (AMD EPYC).", "HSE06 single point of the defect in the perfect supercell, with a search for lower electronic states, in our DFT code (576 atoms): 44 s on one H200.", "HSE06 single point of the host alone in the perfect supercell, with a search for lower electronic states, in our DFT code (576 atoms): 47 s on one H100.", "dielectric-dependent r²SCAN hybrid single point of the defect in the perfect supercell, with a search for lower electronic states, in our DFT code (576 atoms): 55 s on one H200.", "dielectric-dependent r²SCAN hybrid single point of the host alone in the perfect supercell, with a search for lower electronic states, in our DFT code (576 atoms): 56 s on one H200."]}